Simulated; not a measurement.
{"formula": "Ba2In5P5", "space_group": "Pnma", "property": "point defect", "of": {"defect": "interstitial H"}, "method": {"name": "DD-RSH-CAM supercell at one k-point, with the atoms held where r²SCAN+rVV10 left them after a search in PBEsol, and corrected for its size", "program": "VASP 6.6.1, with our DFT code for the band gap and the permittivities, and pydefect 0.10.1 for the correction", "known_error": "Hydrogen's levels were 0.13 eV from measured ones on average in eight semiconductors."}, "notes": ["Charges from +1 to −1 were calculated, in a supercell of 144 atoms whose images lie 12.5 Å apart. There, at one mean-value k-point, away from Γ, VASP relaxed 13 defect structures with PBEsol, and then, with r²SCAN+rVV10, the best at each charge that the defect held. A relaxation stops, often at its first step in the second functional, once it is predicted to gain under 4 meV more in the first or 8 meV in the second, and that gain is counted. One that runs out of steps may have up to 50 meV left. The size correction (after Kumagai and Oba) uses a static permittivity of 18 to 22 by axis.", "Only its likeliest places were calculated, so a lower one may have been missed. Only the nearest neighbours are listed, so longer bonds may be left out."], "caution": "The crystal's structure or ground state is in some doubt; see the notes after the results.", "values": {"host_band_gap_eV": 0.83, "stable_charges": [1, -1], "transition_levels": [{"charges": "+1/-1", "above_valence_band_eV": 0.19, "below_conduction_band_eV": 0.64}]}, "structure": {"cell": {"a": 17.316, "b": 4.17, "c": 17.519}, "sites": [["Ba", "4c", 0.0196, 0.25, 0.1216], ["Ba", "4c", 0.0415, 0.25, 0.63], ["In", "4c", 0.1576, 0.25, 0.3102], ["In", "4c", 0.1717, 0.25, 0.9412], ["In", "4c", 0.2897, 0.25, 0.6258], ["In", "4c", 0.3134, 0.25, 0.2767], ["In", "4c", 0.3298, 0.25, 0.9725], ["P", "4c", 0.084, 0.25, 0.4412], ["P", "4c", 0.1046, 0.25, 0.8088], ["P", "4c", 0.3025, 0.25, 0.1249], ["P", "4c", 0.3849, 0.25, 0.5116], ["P", "4c", 0.3917, 0.25, 0.7353]], "relaxed_in": "r²SCAN+rVV10", "starting_structure": "a measured one from the Crystallography Open Database"}, "ground_state": {"method": "r²SCAN+rVV10", "program": "our DFT code", "energy_above_hull_meV_per_atom": 0, "magnetic_order": "none"}, "notes_on_the_results": {"notes": ["VASP then ran DD-RSH-CAM on two of the defect's structures and on the perfect cell, with the atoms held. Those are the states that were stable in r²SCAN or might become so, and the hybrid hasn't tested any other charge. The valence-band top is the perfect cell's highest level, moved by r²SCAN's step from its k-point to the true top, and the gap of 0.8 eV is DD-RSH-CAM's by our DFT code. DD-RSH-CAM's share of exact exchange falls from 100% at short range to 9% at long range, which is the inverse of the crystal's electronic permittivity, and is half way between at 0.4 Å.", "As the Fermi level rises through the gap, the defect's charge goes from +1 to −1. (+1/−1) lies 0.19 eV above the valence-band top and 0.64 eV below the conduction-band bottom. It takes more than one electron at once (negative U), and there the charge 0 lies 0.16 eV higher by a hydrogen-like estimate.", "Counting from the valence-band top, the study from r²SCAN+rVV10's energies, in HSE06's gap of 0.9 eV, has (+1/−1) at 0.11 eV. That puts (+1/−1) 0.75 eV below HSE06's conduction-band bottom.", "At a charge of +1, it has 1 P at 1.46 Å. At a charge of −1, it has 3 Ba at 2.48 to 2.70 Å and 1 In at 2.97 Å.", "The remaining notes are on the crystal's structure and ground state.", "At its size, the gap in r²SCAN+rVV10 is typically 20 to 40% too narrow, by our tests, and can be under half the real one."]}, "run_times": {"this_property": ["Our DFT code, r²SCAN DFPT permittivity and Born charges with their ground state (48 atoms, 40 k-points, further k-points of its own for the field's response): 5.2 min on 16 vCPUs (AMD EPYC).", "Our DFT code, RPA@r²SCAN dielectric matrix at one q-point with its ground state (48 atoms, 2 k-points, 5,277 empty bands, 100 eV screening cutoff): 29 min on 16 vCPUs (AMD EPYC).", "Our DFT code, DD-RSH-CAM single point (48 atoms, 5 k-points): 2.0 min on 32 vCPUs (AMD EPYC).", "Our DFT code, DD-RSH-CAM's screened stand-in single point with band energies (48 atoms, 5 k-points, bands at 1 k-point): 6.2 min on 32 vCPUs (Intel Xeon).", "Our DFT code, r²SCAN single point (48 atoms, 8 k-points): 37 s on 4 vCPUs (AMD EPYC).", "Our DFT code, r²SCAN single point (48 atoms, 40 k-points): 25 s on 16 vCPUs (AMD EPYC).", "Our DFT code, r²SCAN single point with band energies, 2 runs (48 atoms, 24 k-points): 30 s (bands at 5 k-points) and 77 s (bands at 68 k-points) on 16 vCPUs (AMD EPYC).", "Our DFT code, HSE06 single point with band energies (48 atoms, 5 k-points, bands at 1 k-point): 4.8 min on 32 vCPUs (AMD EPYC).", "Our DFT code, r²SCAN single point with band energies (48 atoms, 24 k-points, bands at 4 k-points): 43 s on 4 vCPUs (Intel Xeon 6975P-C).", "Our DFT code, r²SCAN DFPT Γ-point phonons, permittivity and Born charges with their ground state (48 atoms, 40 k-points, further k-points of its own for the field's response): 27 min on 16 vCPUs (AMD EPYC).", "pydefect, finite-size charge corrections, 17 runs: 2 to 4 s each on 4 vCPUs, summing to 43 s.", "Its runs, timed or not, include those on the perfect crystal, and the semilocal search for the defect's structures."]}}